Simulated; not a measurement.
{"material": "amorphous SiO₂/largely crystalline HfO₂ with an oxide layer of 50% Dy and 50% Nb", "family": "dipole layers between amorphous silica and largely crystalline hafnia", "design": {"dopant": "Dy", "codopant": "Nb", "share": 50}, "added_cations_1e14_per_cm2": {"Dy": 3.63, "Nb": 3.63}, "method": "Learned potentials made this structure. NEP89 quenched the two films, and PET-MAD relaxed them, and then, with every mass set to 25 u, melted the middle of the stack at 5000 K, held it at 3200 K for 4.5 ps, cooled it to 1400 K in 9 ps and then to 100 K, and relaxed it. r²SCAN in our DFT code at 500 eV (PAW, Γ point, dipole correction) then relaxed it for up to 12 steps, towards 0.12 eV/Å. Atoms tagged 0 stayed where the potentials put them, and those tagged 2 moved as one body. The undoped stacks' and crystalline oxides' values were calculated beforehand in our DFT code, with the same PAW files. A threshold shift is the vacuum step of a blank, which is the same stack with a layer of HfO₂, less this stack's. The learned potential is poor for open 4f shells, so it melted Y in place of Dy, and only the DFT relaxation tells the two apart. There Dy is trivalent, with its 4f electrons held in the core, so their levels are left out of the gap.", "check_against_measurements": "This method missed its check: for six elements, differences between mean shifts were 0.32 V off, where 0.25 was allowed and predicting no change gives 0.44. That supports a large change's direction, and not its size. The other quantities are unchecked. Measured with Dy alone, in other stacks: about −0.25 V from a 1 nm cap, of which an unknown share reached the interface (Van Elshocht et al., Journal of Vacuum Science and Technology B 27, 209, 2009). No measured shift was compared for Nb.", "limits": "There is no silicon channel, gate metal or fixed charge, and the layer was put at the interface by hand. The potentials have no explicit long-range electrostatics. PET-MAD's energies favour large dipoles more than r²SCAN's do, so it probably exaggerates differences between layers. The slab's free faces can set its gap. The melt's height is fixed by an assumed volume for each oxide, which the added thickness mostly repeats.", "note": "This is one small glass. Its step scatters from glass to glass by 0.6 to 1.2 V, depending on the layer, so only the mean of many is a prediction. A state's shares are as our DFT code divides it among the atoms, and another division would give other shares.", "caution": "Some of these results are doubtful; see the notes after them.", "zero_of_the_shifts": "The blank only adds HfO₂ to HfO₂, which should shift nothing, yet its vacuum step lies 0.26 ± 0.05 V from that of the stack with no layer, for an unknown cause. So the zero of these shifts is unsure by about that much, and those from the blank were mostly more negative than the measured ones.", "threshold_shift_of_all_cells_V": {"mean": -0.308, "standard_error": 0.074, "cells": 126, "mean_from_the_stack_with_no_layer": -0.041}, "r2SCAN": {"vacuum_step_hafnia_less_silica_eV": -2.307, "slab_gap_eV": 2.881, "highest_filled_state_shares": {"O": 0.95, "Si": 0.03, "Hf": 0.0, "Nb": 0.0, "Dy": 0.01}, "lowest_empty_state_shares": {"O": 0.33, "Si": 0.0, "Hf": 0.05, "Nb": 0.61, "Dy": 0.0}, "threshold_shift_V": 0.782, "largest_force_left_eV_per_angstrom": 0.096, "dopants": {"Dy": {"effective_coordination_number": 5.47, "oxygen_bond_angstrom": 2.28, "share_of_its_oxygens_on_Si": 0.32, "share_of_its_oxygens_on_Hf": 0.5}, "Nb": {"effective_coordination_number": 4.47, "oxygen_bond_angstrom": 1.898, "share_of_its_oxygens_on_Si": 0.12, "share_of_its_oxygens_on_Hf": 0.56}}, "Si_O_Si_bridges": 45, "oxygens_on_one_Si": 7, "O_O_bonds": 0}, "structure_from_the_learned_potentials": {"cell_angstrom": [10.5, 10.5, 30.0], "elements": "O Si Si O O O Si O O O O Si O Si Si O Si Si O O O Si Si O O O O O O O O O Si O O O Si Si O O O Si O O O O Si O Si O Si O O O O Si O O Si Si O O Si Si O O Si O Si O O O Hf O O Hf O O Hf O O O Hf Hf Hf O O Hf O O Hf O O Hf O O O Hf O O O O O O Hf Hf O O O O O O O O O O O Hf Hf O O O O O O Hf Hf O O Hf O O Hf Hf Hf O O O O Hf O Hf Hf Hf Nb O O O O Dy Dy Nb O Dy O O O O O O Nb O O Dy O O O Nb", "tags": "110111100111101011111011101101111001010000000011000001100111110010010000122122112221122122111222111111122111211212221221112122122211222221111221111111111111111111111111", "positions_angstrom": [[1.294, 2.398, 9.796], [1.942, 8.279, 9.602], [0.545, 3.571, 9.038], [0.709, 3.141, 12.391], [10.32, 4.473, 10.122], [5.441, 3.89, 15.225], [4.932, 4.005, 13.694], [4.433, 6.752, 5.451], [5.133, 9.379, 5.947], [8.456, 9.2, 10.432], [4.851, 5.49, 9.668], [9.716, 5.687, 10.926], [7.814, 2.706, 12.216], [8.955, 9.348, 7.087], [4.39, 1.753, 11.828], [5.259, 4.156, 5.507], [1.009, 7.701, 12.409], [7.228, 9.17, 11.521], [2.306, 8.76, 12.65], [5.184, 1.614, 10.42], [8.532, 5.224, 11.986], [8.358, 6.497, 8.341], [2.686, 9.997, 11.696], [6.275, 4.81, 12.925], [3.104, 2.644, 11.517], [4.256, 7.725, 7.888], [8.954, 6.599, 9.839], [10.115, 8.58, 12.81], [6.817, 6.023, 8.264], [5.168, 2.534, 12.996], [7.623, 0.015, 12.458], [7.68, 3.72, 17.233], [5.93, 0.428, 9.63], [9.848, 2.943, 8.063], [9.446, 10.3, 8.301], [3.998, 0.246, 12.288], [4.066, 5.213, 5.885], [1.546, 2.213, 11.414], [5.896, 3.523, 7.917], [5.955, 1.586, 5.991], [10.474, 4.151, 5.774], [6.244, 3.152, 6.371], [1.408, 8.662, 8.124], [2.59, 8.597, 5.883], [10.284, 9.016, 6.162], [8.441, 7.936, 7.661], [7.296, 4.159, 11.813], [9.486, 1.072, 10.868], [6.064, 0.06, 6.605], [7.864, 3.404, 6.184], [1.165, 8.214, 6.591], [2.559, 4.74, 5.437], [1.379, 4.453, 7.94], [7.445, 0.955, 9.436], [1.488, 0.603, 11.742], [1.242, 4.994, 6.388], [0.971, 6.608, 6.42], [2.585, 6.766, 9.527], [8.6, 1.326, 12.218], [8.798, 0.119, 9.726], [5.948, 9.584, 10.567], [6.941, 4.149, 10.248], [9.262, 3.897, 6.849], [3.867, 6.323, 8.678], [2.941, 9.452, 10.162], [5.434, 0.229, 8.105], [4.122, 8.143, 6.29], [0.839, 8.134, 10.745], [6.134, 4.733, 8.978], [9.126, 5.378, 7.491], [7.634, 10.082, 6.448], [3.843, 5.244, 7.484], [3.864, 2.218, 19.321], [5.567, 7.71, 22.746], [5.566, 10.433, 22.553], [0.46, 2.312, 19.107], [9.066, 7.709, 22.745], [7.318, 5.223, 24.508], [0.231, 7.63, 19.177], [3.812, 5.178, 17.058], [9.069, 10.432, 22.553], [0.316, 2.782, 24.558], [9.066, 3.93, 24.134], [9.087, 4.975, 20.459], [5.902, 4.785, 16.892], [3.816, 5.224, 24.508], [9.064, 2.458, 22.745], [3.577, 7.648, 18.881], [3.816, 8.032, 24.56], [7.316, 2.782, 24.563], [9.021, 10.332, 20.493], [0.352, 1.088, 20.933], [5.953, 6.032, 18.75], [9.068, 9.179, 24.136], [0.317, 8.031, 24.559], [0.317, 10.474, 24.51], [3.9, 3.718, 20.722], [2.18, 4.969, 20.461], [5.506, 8.511, 19.11], [3.688, 9.057, 20.561], [7.349, 6.312, 20.865], [9.113, 6.105, 18.728], [0.208, 9.059, 20.658], [0.315, 5.224, 24.508], [2.067, 3.929, 24.134], [9.188, 4.996, 16.673], [3.862, 6.249, 20.71], [7.483, 3.791, 20.23], [7.316, 10.472, 24.51], [3.818, 1.047, 20.955], [9.294, 1.217, 18.994], [9.068, 5.183, 22.55], [0.269, 3.807, 20.449], [2.067, 10.432, 22.553], [5.567, 5.184, 22.552], [5.567, 2.458, 22.747], [7.24, 8.971, 20.757], [5.567, 3.93, 24.135], [7.316, 6.594, 23.034], [1.913, 6.237, 18.909], [7.28, 0.993, 20.818], [0.279, 6.342, 20.892], [2.067, 2.458, 22.745], [1.882, 8.782, 18.873], [3.817, 2.782, 24.561], [3.816, 1.343, 23.036], [5.651, 4.806, 20.349], [7.317, 8.031, 24.562], [2.066, 5.183, 22.551], [2.067, 9.179, 24.135], [2.299, 3.568, 18.801], [10.351, 8.252, 17.158], [0.316, 6.594, 23.033], [5.567, 9.18, 24.136], [0.315, 1.343, 23.035], [2.066, 7.71, 22.743], [3.816, 10.473, 24.511], [10.457, 3.63, 17.618], [0.872, 5.908, 16.45], [1.978, 10.146, 20.446], [7.2, 7.961, 17.376], [7.316, 1.344, 23.036], [3.816, 6.594, 23.034], [5.477, 10.114, 20.477], [7.15, 7.627, 19.323], [7.961, 0.256, 17.06], [5.37, 3.48, 18.619], [1.999, 3.508, 15.63], [0.644, 9.868, 15.138], [1.702, 7.948, 15.842], [7.251, 2.025, 18.579], [9.757, 9.873, 14.04], [8.498, 8.759, 15.003], [1.29, 4.697, 13.77], [9.528, 1.19, 13.549], [3.507, 7.928, 16.984], [2.107, 1.076, 18.947], [0.332, 6.167, 11.984], [1.378, 6.981, 13.908], [3.526, 4.698, 13.518], [2.054, 4.571, 17.048], [7.136, 7.891, 12.442], [8.857, 8.784, 19.03], [7.917, 6.462, 13.916], [5.335, 0.849, 18.869], [7.335, 5.908, 15.973], [9.522, 5.092, 14.747], [8.571, 9.071, 16.934]]}, "structure_after_r2SCAN": {"cell_angstrom": [10.5, 10.5, 30.0], "elements": "O Si Si O O O Si O O O O Si O Si Si O Si Si O O O Si Si O O O O O O O O O Si O O O Si Si O O O Si O O O O Si O Si O Si O O O O Si O O Si Si O O Si Si O O Si O Si O O O Hf O O Hf O O Hf O O O Hf Hf Hf O O Hf O O Hf O O Hf O O O Hf O O O O O O Hf Hf O O O O O O O O O O O Hf Hf O O O O O O Hf Hf O O Hf O O Hf Hf Hf O O O O Hf O Hf Hf Hf Nb O O O O Dy Dy Nb O Dy O O O O O O Nb O O Dy O O O Nb", "tags": "110111100111101011111011101101111001010000000011000001100111110010010000122122112221122122111222111111122111211212221221112122122211222221111221111111111111111111111111", "positions_angstrom": [[1.31, 2.407, 9.79], [1.946, 8.286, 9.601], [0.545, 3.571, 9.038], [0.71, 3.156, 12.381], [10.309, 4.462, 10.133], [5.387, 3.949, 15.244], [4.928, 4.031, 13.693], [4.433, 6.752, 5.451], [5.133, 9.379, 5.947], [8.46, 9.237, 10.434], [4.852, 5.491, 9.67], [9.719, 5.691, 10.926], [7.805, 2.731, 12.239], [8.955, 9.348, 7.087], [4.391, 1.765, 11.837], [5.259, 4.156, 5.507], [0.993, 7.732, 12.411], [7.234, 9.206, 11.517], [2.29, 8.784, 12.661], [5.186, 1.634, 10.432], [8.532, 5.248, 12.0], [8.358, 6.497, 8.341], [2.684, 10.011, 11.695], [6.272, 4.829, 12.934], [3.104, 2.65, 11.53], [4.256, 7.725, 7.888], [8.959, 6.605, 9.841], [10.094, 8.595, 12.816], [6.817, 6.023, 8.264], [5.161, 2.55, 13.015], [7.656, 0.035, 12.476], [7.601, 3.785, 17.268], [5.929, 0.453, 9.624], [9.848, 2.943, 8.063], [9.446, 10.3, 8.301], [3.991, 0.262, 12.302], [4.066, 5.213, 5.885], [1.546, 2.226, 11.406], [5.896, 3.523, 7.917], [5.955, 1.586, 5.991], [10.474, 4.151, 5.774], [6.244, 3.152, 6.371], [1.408, 8.662, 8.124], [2.59, 8.597, 5.883], [10.284, 9.016, 6.162], [8.441, 7.936, 7.661], [7.3, 4.183, 11.816], [9.48, 1.113, 10.856], [6.064, 0.06, 6.605], [7.864, 3.404, 6.184], [1.165, 8.214, 6.591], [2.559, 4.74, 5.437], [1.379, 4.453, 7.94], [7.443, 0.98, 9.425], [1.488, 0.618, 11.726], [1.242, 4.994, 6.388], [0.971, 6.608, 6.42], [2.591, 6.773, 9.536], [8.614, 1.364, 12.217], [8.799, 0.15, 9.715], [5.952, 9.622, 10.578], [6.942, 4.157, 10.256], [9.262, 3.897, 6.849], [3.867, 6.323, 8.678], [2.951, 9.452, 10.172], [5.434, 0.229, 8.105], [4.122, 8.143, 6.29], [0.836, 8.159, 10.746], [6.134, 4.733, 8.978], [9.126, 5.378, 7.491], [7.634, 10.082, 6.448], [3.843, 5.244, 7.484], [3.785, 2.291, 19.349], [5.485, 7.775, 22.777], [5.484, 10.498, 22.584], [0.386, 2.391, 19.133], [8.984, 7.774, 22.776], [7.236, 5.288, 24.538], [0.152, 7.723, 19.201], [3.732, 5.227, 17.126], [8.987, 10.498, 22.584], [0.234, 2.847, 24.588], [8.984, 3.995, 24.165], [9.007, 5.062, 20.489], [5.834, 4.853, 16.915], [3.734, 5.289, 24.539], [8.983, 2.524, 22.776], [3.501, 7.71, 18.905], [3.734, 8.097, 24.591], [7.234, 2.847, 24.594], [8.943, 10.412, 20.518], [0.284, 1.167, 20.964], [5.877, 6.108, 18.778], [8.986, 9.244, 24.167], [0.235, 8.096, 24.59], [0.235, 10.539, 24.541], [3.824, 3.779, 20.76], [2.101, 5.034, 20.492], [5.422, 8.583, 19.145], [3.61, 9.129, 20.603], [7.27, 6.397, 20.9], [9.022, 6.186, 18.757], [0.125, 9.142, 20.689], [0.234, 5.289, 24.539], [1.985, 3.994, 24.165], [9.106, 5.064, 16.692], [3.789, 6.309, 20.736], [7.41, 3.872, 20.253], [7.234, 10.537, 24.541], [3.733, 1.123, 20.984], [9.211, 1.322, 19.045], [8.986, 5.248, 22.581], [0.182, 3.887, 20.471], [1.985, 10.497, 22.584], [5.485, 5.249, 22.583], [5.485, 2.524, 22.778], [7.168, 9.049, 20.786], [5.485, 3.995, 24.166], [7.234, 6.66, 23.065], [1.828, 6.301, 18.955], [7.198, 1.069, 20.855], [0.184, 6.426, 20.923], [1.985, 2.523, 22.776], [1.81, 8.854, 18.919], [3.735, 2.848, 24.592], [3.734, 1.408, 23.067], [5.572, 4.873, 20.369], [7.235, 8.096, 24.593], [1.984, 5.248, 22.582], [1.985, 9.244, 24.166], [2.219, 3.647, 18.841], [10.287, 8.366, 17.191], [0.234, 6.659, 23.064], [5.486, 9.245, 24.167], [0.233, 1.408, 23.066], [1.984, 7.775, 22.774], [3.734, 10.538, 24.542], [10.396, 3.716, 17.65], [0.786, 6.034, 16.531], [1.903, 10.222, 20.473], [7.133, 8.025, 17.412], [7.234, 1.409, 23.067], [3.734, 6.66, 23.065], [5.395, 10.182, 20.506], [7.078, 7.706, 19.348], [7.908, 0.329, 17.092], [5.298, 3.558, 18.651], [1.9, 3.639, 15.642], [0.562, 9.917, 15.124], [1.625, 8.027, 15.835], [7.169, 2.089, 18.607], [9.676, 9.898, 14.023], [8.431, 8.781, 15.015], [1.306, 4.735, 13.727], [9.533, 1.231, 13.553], [3.414, 7.973, 17.018], [2.03, 1.152, 18.971], [0.345, 6.183, 11.972], [1.355, 7.006, 13.921], [3.521, 4.717, 13.489], [1.953, 4.671, 17.089], [7.14, 7.933, 12.443], [8.778, 8.868, 19.059], [7.852, 6.489, 13.919], [5.257, 0.925, 18.91], [7.264, 5.974, 16.0], [9.476, 5.171, 14.782], [8.497, 9.142, 16.94]]}, "notes_on_the_results": {"known_limit": "Where our DFT code holds a lanthanide's 4f shell in the core, it uses pslibrary's PAW files with an added f projector. That projector was set by agreement with VASP, so a repeat in VASP isn't wholly independent. "}, "run_times": ["melt and quench of 2 cells with the learned potential PET-MAD, 64 runs (168 atoms): 1,987 to 5,715 s each on 4 vCPUs (AMD EPYC, Intel Xeon).", "r²SCAN relaxation in our DFT code, 127 runs (168 atoms): 121 to 622 s each on 16 vCPUs (AMD EPYC, Intel Xeon).", "HSE06 single point in our DFT code, 4 runs (168 atoms): 424 to 1,151 s each on 16 vCPUs (AMD EPYC, Intel Xeon)."]}